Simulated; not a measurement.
{"formula": "ZrS", "space_group": "P-6m2", "property": "electric field gradients and quadrupole couplings", "method": {"name": "r²SCAN", "program": "dft", "known_error": "In our tests on 74 crystals, 83 quadrupole couplings of various elements lay typically 10% from the measured ones, and within 25% four times in five, though small ones can be far off."}, "notes": ["The gradients are for atoms at rest. Vzz is the tensor's principal value of largest size. A coupling is the size of eQVzz/h, for the isotope's tabulated quadrupole moment Q (Stone, IAEA, INDC(NDS)-0833, 2021)."], "caution": "Some of these results are doubtful; see the notes after them.", "structure": {"cell": {"a": 3.455, "c": 3.462}, "sites": [["Zr", "1a", 0, 0, 0], ["S", "1d", "1/3", "2/3", 0.5]], "relaxed_in": "r²SCAN", "starting_structure": "a calculated one from the Alexandria database"}, "values": {"sites": {"Zr": {"Vzz_1e21_V_per_m2": 1.56, "asymmetry": 0.0, "isotope": "91Zr", "quadrupole_coupling_size_MHz": 6.64, "highest_NQR_line_MHz": 1.99}, "S": {"Vzz_1e21_V_per_m2": 0.96, "asymmetry": 0.0, "Vzz_axis": "along c", "isotope": "33S", "quadrupole_coupling_size_MHz": 1.62, "highest_NQR_line_MHz": 0.809}}}, "ground_state": {"method": "r²SCAN", "program": "dft", "energy_above_hull_meV_per_atom": 0, "magnetic_order": "none"}, "notes_on_the_results": {"notes": ["By Löwdin's projections, S's p orbital along the axis of Vzz holds 1.53 electrons, and the two across it 1.54 each on average. These counts move charge from anions to cations, so they compare only between sites with like neighbours, and to about 0.03 electron. In our tests an imbalance of under 0.2 electron followed the gradient poorly.", "At Zr, a coarser mesh of k-points may change the gradient by up to a quarter, or by 0.04 × 10²¹ V/m² where it is small."]}, "run_times": {"this_property": ["r²SCAN single point with electric field gradients, 2 runs (2 atoms): 12 s (24×24×24 k-mesh) and 26 s (32×32×32 k-mesh) on 4 vCPUs (AMD EPYC).", "r²SCAN single point (2 atoms, 19×19×19 k-mesh): 11 s on 4 vCPUs (AMD EPYC).", "Together these used 3.3 vCPU-minutes."]}}